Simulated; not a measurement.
{"property": "migration barrier of a dopant or an impurity", "host": "YOF", "host_structure": "rhombohedral", "guest": "Ni", "defect": "interstitial Ni", "charge": 2, "unpaired_electrons": 2, "choice_of_charge": "A rough first look in r²SCAN tried the charges +2, +1 and 0. This one was taken as the lowest of those over part of the gap. It needn't be the stable one at a given Fermi level.", "definition": "The highest point of the lowest path that was found on which the guest can travel without end in at least one direction, counted from the defect's lowest form (a form is a relaxed local minimum), at a fixed charge and spin. As for diffusion in equilibrium, the path needn't pass through that form, though a guest that starts there has to get out of it first. The guest may take a host atom's site while that atom stays beside it (within 3.3 Å for the lowest form, unless the path has a lower one, and about 4.7 Å on the way, or 0.3 Å more in the larger cell). It leaves out the energy to form the defect, and any trapping at others.", "method": "Plane-wave PAW DFT in our DFT code, on the host's r²SCAN lattice, with the supercell fixed and all atoms free. Forms were relaxed from many starts and joined by climbing-image elastic bands, in r²SCAN at 420 eV, in 96 sites with one mean-value k-point. The search then went on from its low forms and hops in 288 sites with the Γ point. In all it took 76 relaxations and 50 bands in r²SCAN. r²SCAN's barrier is from single points on the deciding structures, at 520 eV with one mean-value k-point. HSE06's adds to each of those the change from r²SCAN to HSE06 in the 96-site cell, where both relaxed the forms and the bands. HSE06 had no search of its own. The number of unpaired electrons was held, and a path on which it changes could be lower. A charged cell has a uniform background, and no correction, which would nearly cancel in a barrier. There is no zero-point, thermal, spin–orbit or added dispersion term.", "known_errors": "Against measured barriers of interstitials, r²SCAN missed 13 in covalent semiconductors, mostly silicon, by 0.11 eV on average (at worst 0.75 too low); 5 of H, Li and He in TiO₂, SnO₂ and In₂O₃ by 0.42 eV on average (at worst 1.15 too low); and 10 loosely measured ones, most in nitrides, by 0.43 eV on average (at worst 1.15 too low). HSE06 did about as well. None was of a halogen or in HfO₂, ZrO₂ or Al₂O₃, and a measured barrier can include trapping or be along a harder direction. The search can miss a lower form or path. A second one, with other random starts and twice the effort, moved 3 of 97 barriers by over 0.1 eV. VASP, on the same structures, came within 0.02 eV of 18 r²SCAN barriers of closed-shell defects in hosts with a gap, on average, and 0.11 at worst.", "doubts": ["Some of these results are doubtful; see the notes after them."], "migration_barrier_eV": {"r2SCAN": 2.97, "HSE06": 2.76}, "r2SCAN_barrier_is_for_travel": "within the (0 0 1) plane", "directions": {"about": "These are r²SCAN's as relaxed, and those by extent count from form A. Directions and planes are in the conventional cell, and stand for their equivalents, which together may span more dimensions than one path does. All but the lowest had a lighter search, and so are upper bounds.", "r2SCAN_barriers_by_extent_of_travel_eV": {"within the (0 0 1) plane": 2.97, "in all three dimensions": 3.31}}, "path": {"about": "Structures and energies here are r²SCAN's as relaxed, before the final single points, and energies count from form A. A letter stands for all of a form's copies by symmetry, and a hop may be taken either way. Up to five of the lowest forms are listed, with those on the path. Other atoms than those named may lie well off their sites.", "forms": {"A": {"r2SCAN_energy_eV": 0.0, "is": "Ni between the sites. Nearest to the guest are 6 O at 2.17 Å and 2 F at 2.63 Å."}, "B": {"r2SCAN_energy_eV": 0.25, "is": "Ni between the sites. Nearest to the guest are 2 O at 2.00 Å, 4 F at 2.15 Å and 2 F at 2.43 Å."}, "C": {"r2SCAN_energy_eV": 2.68, "is": "Ni 0.7 Å from a site of O, with a displaced O atom 1.8 Å from it. Nearest to the guest are 1 O at 1.75 Å and 3 O at 1.99 Å."}, "D": {"r2SCAN_energy_eV": 3.28, "is": "Ni 0.5 Å from a site of F, with a displaced F atom 1.9 Å from it. Nearest to the guest are 2 F at 1.85 to 1.94 Å and 2 O at 1.93 Å."}}, "hops": [{"hop": 1, "between": ["A", "A"], "largest_moves": "Ni by 3.8 Å", "r2SCAN_energies_along_it_eV": [0.0, 0.33, 1.21, 2.48, 2.97, 2.73, 1.86, 0.68, 0.19, 0.0], "is_the_highest": true, "its_moments_or_occupations_change_on_the_way": true}], "a_sequence_of_hops_that_repeats": [1], "at_the_highest_saddle": "Nearest to the guest are 2 O at 1.67 Å."}, "r2SCAN_as_relaxed_by_sites_in_the_supercell_eV": {"96": 2.76, "288": 2.97, "96, for the larger cell's form and saddle": 2.91}, "structures": {"about": "The cells are the host's r²SCAN ones. The atoms are those within 4.5 Å of the guest, in Å from it, as r²SCAN relaxed them. The saddle needn't lie beside the lowest form.", "space_group": "R-3m (166)", "conventional_cell_ang": [[3.796, 0.0, 0.0], [-1.898, 3.288, 0.0], [0.0, 0.0, 18.905]], "supercell_ang": [[15.185, 0.0, 0.0], [7.593, 13.151, 0.0], [0.0, 0.0, 18.905]], "lowest_form": ["Ni 0.00 0.00 0.00", "O 0.00 1.99 0.85", "O 1.73 -1.00 0.86", "O -1.73 -1.00 0.86", "O 0.00 -1.99 -0.86", "O 1.73 1.00 -0.86", "O -1.73 1.00 -0.86", "F 0.00 0.00 -2.63", "F 0.00 0.00 2.63", "Y 1.98 1.14 1.56", "Y 0.00 2.29 -1.56", "Y 1.98 -1.14 -1.56", "Y -1.98 1.14 1.56", "Y 0.00 -2.29 1.56", "Y -1.98 -1.14 -1.57", "O 3.78 -2.18 -0.84", "O -3.78 -2.18 -0.84", "O 0.00 -4.36 0.84", "O 3.78 2.18 0.84", "O -3.78 2.18 0.84", "O 0.00 4.36 -0.84", "F 1.95 1.12 3.87", "F 0.00 2.25 -3.87", "F 1.94 -1.12 -3.87", "F 0.00 -2.25 3.87", "F -1.95 1.12 3.87", "F -1.95 -1.12 -3.87"], "highest_saddle": ["Ni 0.00 0.00 0.00", "O 0.90 -0.52 -1.31", "O -0.87 0.50 1.33", "Y -1.24 0.72 -2.02", "Y 1.28 -0.74 2.00", "O -2.76 -0.40 -0.86", "O -1.04 2.59 -0.86", "O 1.07 -2.62 0.85", "O 2.80 0.38 0.85", "F -0.79 -1.72 2.58", "F 1.10 1.55 2.58", "F -1.06 -1.56 -2.60", "F 0.82 1.70 -2.60", "Y -2.93 -0.56 1.46", "Y -0.99 2.82 1.46", "Y 1.01 -2.83 -1.47", "Y 2.96 0.54 -1.47", "O -2.80 -2.68 0.84", "O 0.92 3.77 0.84", "O -0.89 -3.79 -0.86", "O 2.83 2.66 -0.86", "F -2.88 1.66 2.43", "F 2.90 -1.67 -2.44", "Y -2.82 -2.71 -1.43", "Y 0.94 3.80 -1.43", "Y -0.91 -3.81 1.42", "Y 2.85 2.70 1.42", "F 1.03 -0.60 4.11", "F -1.00 0.58 -4.13", "F -3.02 1.74 -2.66", "F 3.05 -1.76 2.64"]}, "notes_on_the_results": {"doubts": ["In r²SCAN the search met a form with two or more host atoms on other elements' sites, 2.5 eV under the path's top. It doesn't follow such forms, and a path through them could be lower."]}, "warnings_in_any_run_including_those_set_aside": {"cutoff_below_recommended": "The cutoff of 420 eV is below the recommended 500 eV.", "changed_orbitals": "An atom's p, d or f electrons moved to other orbitals or atoms between two SCF runs.", "changed_spin": "The magnetic moment of an atom or the cell changed by 0.4 Bohr magnetons between two SCF runs.", "lost_moment": "An atom or the cell lost its initial magnetic moment.", "neb_electronic_states": "The barrier may be based on energies from two different electronic states.", "band_order_not_read": "Two electronic states cross at the path's highest point.", "neb_end_point": "The last end point is at least 2.399 eV higher than another geometry on the same side of the energy maximum, so the barrier from this end point is underestimated."}, "run_times": ["a first look at one charge, with several r²SCAN relaxations side by side, in our DFT code (97 atoms): 425 s on 16 vCPUs (AMD EPYC).", "a stretch of the search, which is many r²SCAN relaxations and elastic bands, in our DFT code, 3 runs (97 atoms): 5,210 to 7,809 s each on 16 vCPUs (AMD EPYC).", "r²SCAN single point, in our DFT code, 4 runs (97 atoms): 15 to 34 s each on 16 vCPUs (AMD EPYC).", "a stretch of the search, which is many r²SCAN relaxations and elastic bands, in our DFT code, 3 runs (289 atoms): 3,739 to 6,748 s each on 32 vCPUs (AMD EPYC).", "r²SCAN single point, at the higher cutoff and on the finer mesh, in our DFT code, 3 runs (289 atoms): 275 to 314 s each on 16 vCPUs (AMD EPYC).", "relaxations in r²SCAN and then in HSE06, in our DFT code (97 atoms): 254 s on 16 vCPUs (AMD EPYC).", "elastic bands in r²SCAN and then in HSE06, with their ends' relaxations, in our DFT code, 2 runs (97 atoms): 1,880 to 2,594 s each on 16 vCPUs (AMD EPYC).", "HSE06 single point, in our DFT code (97 atoms): 278 s on 16 vCPUs (AMD EPYC)."]}